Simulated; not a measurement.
{"formula": "NiAl", "space_group": "Pm-3m", "property": "relaxed structure and ground state", "method": {"name": "PBEsol", "program": "dft", "in_general": "The crystal is relaxed with density functional theory in a plane-wave PAW code, using PBEsol, a GGA functional, with spin. DFT starts from a learned potential's guess (PET-MAD or PET-OMat) where that lies near the starting structure, and from the starting structure too where the guess goes far. A few collinear magnetic orders are tried wherever a moment survives, and the relaxation keeps the starting symmetry unless such an order lowers it. All this is at 0 K, for perfectly ordered crystals, without zero-point energy, spin–orbit coupling, a Hubbard U or long-range dispersion forces."}, "structure": {"cell": {"a": 2.862}, "sites": [["Ni", "1a", 0, 0, 0], ["Al", "1b", 0.5, 0.5, 0.5]], "relaxed_in": "PBEsol", "starting_structure": "a measured one from the Crystallography Open Database", "before_relaxation": {"space_group": "Pm-3m", "cell": {"a": 2.881}, "sites": [["Ni", "1a", 0, 0, 0], ["Al", "1b", 0.5, 0.5, 0.5]]}}, "values": {"volume_Å3_per_atom": 11.72, "density_g_per_cm3": 6.07, "formation_energy_eV_per_atom": -0.671, "band_gap_eV": 0.0, "magnetic_order": "none"}, "measured": ["Measured at an unlisted temperature: a = 2.881 Å (Wyckoff, Crystal Structures, volume 1, 1963; COD 9008802). The relaxed volume is 2.0% smaller."], "notes_on_the_results": {"notes": ["Relaxed NiAl: space group Pm-3m, 2 atoms in the primitive cell, 11.72 Å³ per atom, 6.07 g/cm³", "Neighbours: Ni has 8 Al at 2.48 Å and 6 Ni at 2.86 Å. Al has 8 Ni at 2.48 Å and 6 Al at 2.86 Å.", "Formation energy: −0.671 eV per atom, from ferromagnetic fcc Ni (space group Fm-3m) and fcc Al (space group Fm-3m).", "Magnetism: no moments. No lower state came from starting with parallel spins.", "Band gap (PBEsol): none, so it is a metal. The density of states at the Fermi level, averaged over about 0.1 eV, is 0.40 per eV per atom."]}, "run_times": {"this_calculation": ["PBEsol single point, 4 runs (2 atoms): from 1 s (500 k-points, spin-polarised) to 2 s (2,916 k-points, spin-polarised, light settings) on 4 vCPUs (AMD EPYC), summing to 5 s.", "PBEsol relaxation, 2 runs (2 atoms, 4 steps): 3 s (3,456 k-points) and 5 s (9,826 k-points) on 4 vCPUs (AMD EPYC).", "PBEsol single point with band energies (2 atoms, 2,048 k-points, bands at 288 k-points): 1 s on 4 vCPUs (AMD EPYC).", "Together these used 56 vCPU-seconds."]}}